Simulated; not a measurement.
{"material": "amorphous Si₆₅Sr₃₅ oxide", "nominal_atomic_percent": {"O": 62.26, "Si": 24.53, "Sr": 13.21}, "how_its_cells_were_made": "The learned potential PET-MAD-S 1.6 cooled 6 melts of about 98 atoms (starting temperature 3600 to 4100 K) at 79 to 90 K/ps, with its pressure corrected to DFT's, to 45% of their starting temperature, and then to 300 K in a few ps. VASP, in r²SCAN+rVV10 without spin, then relaxed each glass's atoms and volume at 0 K. Springs kept the hot anions from pairing. So fast a quench leaves more disorder than a real glass has, and the composition may really crystallise or unmix.", "cell": "Number 4 of 6. One cell's values scatter about the glass's.", "atoms_in_the_cell": {"O": 61, "Si": 24, "Sr": 13}, "structure": {"method": "A learned potential's quench, last relaxed in r²SCAN+rVV10 by our DFT code.", "cubic_cell_side_angstrom": 11.249, "positions_angstrom": {"O": [[4.34, 1.68, 1.36], [5.48, 9.87, 9.23], [6.99, 0.62, 2.64], [4.07, 7.74, 8.27], [6.73, 7.97, 7.98], [8.05, 10.6, 8.46], [5.36, 7.71, 4.82], [10.51, 4.59, 7.6], [3.25, 2.44, 8.43], [10.71, 8.52, 4.89], [5.16, 9.64, 6.65], [10.63, 7.31, 7.7], [6.31, 5.05, 0.71], [0.52, 9.86, 6.79], [10.47, 6.23, 1.85], [6.28, 5.54, 3.8], [2.0, 6.41, 0.09], [3.15, 8.63, 2.17], [3.37, 4.12, 4.39], [9.03, 10.42, 3.42], [2.59, 1.95, 5.84], [10.04, 5.97, 9.86], [7.82, 2.99, 4.5], [8.39, 5.97, 7.79], [9.88, 1.64, 3.44], [7.06, 9.13, 2.3], [0.77, 2.43, 7.54], [2.31, 0.14, 7.78], [3.45, 4.85, 1.8], [8.42, 3.15, 1.93], [2.22, 2.56, 2.66], [4.09, 5.11, 10.47], [2.17, 3.58, 11.24], [7.38, 2.34, 7.97], [4.34, 1.72, 3.92], [9.17, 0.4, 5.81], [0.14, 11.07, 4.45], [1.24, 5.01, 3.11], [8.48, 2.48, 10.36], [1.6, 8.96, 8.99], [6.07, 5.85, 6.57], [1.85, 4.95, 7.99], [11.07, 3.83, 1.14], [6.43, 0.85, 9.99], [7.48, 9.99, 11.04], [5.7, 8.05, 0.33], [4.39, 10.01, 4.1], [0.35, 1.51, 0.09], [8.42, 7.64, 0.69], [10.85, 10.26, 0.38], [2.0, 9.28, 4.57], [10.08, 4.27, 3.6], [7.89, 7.26, 5.21], [0.15, 11.17, 9.2], [5.01, 3.01, 6.12], [5.86, 3.28, 10.0], [0.13, 3.51, 9.72], [6.24, 5.67, 9.23], [2.22, 10.9, 10.89], [2.62, 11.22, 2.74], [6.83, 10.07, 4.74]], "Si": [[0.62, 3.09, 11.19], [6.52, 6.47, 5.06], [2.55, 4.11, 2.99], [3.38, 1.38, 2.58], [0.53, 9.66, 5.13], [5.42, 9.31, 5.09], [5.26, 8.75, 8.03], [8.99, 3.04, 3.44], [7.12, 2.3, 9.54], [2.99, 9.73, 3.3], [7.37, 10.46, 3.21], [1.18, 10.3, 8.24], [9.85, 0.31, 4.36], [11.03, 4.87, 2.44], [2.27, 1.73, 7.41], [0.64, 11.18, 10.86], [6.95, 10.58, 9.6], [3.84, 2.7, 5.13], [6.88, 6.35, 7.9], [0.62, 3.95, 8.21], [9.94, 5.99, 8.28], [2.82, 5.07, 0.24], [5.69, 4.83, 10.54], [7.16, 8.62, 0.67]], "Sr": [[4.94, 6.91, 2.31], [3.35, 8.62, 10.81], [10.95, 7.77, 11.12], [8.99, 8.9, 6.75], [6.11, 3.21, 2.59], [9.01, 0.9, 1.0], [4.24, 4.51, 7.84], [9.67, 1.45, 8.05], [3.96, 1.23, 10.35], [1.71, 7.31, 7.26], [9.19, 7.71, 3.23], [8.74, 4.97, 0.3], [6.8, 1.39, 5.88]]}}, "density": {"method": "The volume that VASP's r²SCAN+rVV10 gave after the learned potential's quench.", "known_error": "It was 4% from the measured density (root mean square) in 45 oxide glasses and dense films.", "g_per_cm3": 3.25}, "thermal_conductivity": {"method": "Calculated by the harmonic theory of Allen and Feldman, in r²SCAN+rVV10 without spin, by our plane-wave PAW DFT code. That relaxed the cell's atoms again at its volume, to 0.003 eV/Å, and found its force constants by perturbation theory, at 500 eV and Γ. They were interpolated to 4×4×4 wavevectors, with the long-ranged forces of the Born charges. A mode's diffusivity sums its couplings to the others by the heat flux, and we gave that sum's delta function a Gaussian's standard deviation of 1.3 meV, which is four spacings of the lower half of the modes. The modes have Bose–Einstein statistics, and the structure is frozen at every temperature. Anharmonicity, the long free paths of sound waves, any electrons' heat and a film's interfaces are left out.", "known_error": "It usually reads low, and it failed its check on films. For about 55 bulk oxide glasses at room temperature, it gave a median 0.8 of the measured value, and 0.65 to 1.1 for eight in ten. About a quarter of those were measured as diffusivities, which we multiplied by our own heat capacities. For 19 oxide and nitride films the median was 0.8 too, but that range was 0.5 to 1.6, and it predicted the changes between one laboratory's films no better than assuming none. In–Zn and In–Ga–Zn oxides read 0.45 to 0.75, and no oxide of Hf or Zr could be checked. Other temperatures are nearly unchecked, and the cold values can be much lower still, as Si₃N₄'s was at 100 K.", "at_300_k_w_per_m_k": 0.64, "along_x_y_and_z_at_300_k_w_per_m_k": [0.635, 0.614, 0.67], "by_temperature_w_per_m_k": {"100 K": 0.372, "150 K": 0.477, "200 K": 0.548, "250 K": 0.6, "300 K": 0.64, "400 K": 0.695, "500 K": 0.731, "600 K": 0.755}}, "dielectric_response": {"method": "Perturbation theory in r²SCAN+rVV10 by our DFT code, on a shifted 2×2×2 mesh, with the ions' part from the harmonic modes at Γ. One soft mode can dominate that part in a cell.", "known_error": "These weren't themselves checked against measurements. In 356 oxide cells both constants were a median 2% above those of a method in VASP, whose static constant erred by about 25% against measured oxides. That one was 1.6 to 1.8 times too high for five of nine films with much La or Zr, and only 0.4 to 0.6 of the four highest measured constants, those of Nb₂O₅, SrTa₂O₆, LaLuO₃ and a bismuth borate.", "electronic_dielectric_constant": 2.55, "static_dielectric_constant": 7.75, "mean_born_charges_e": {"O": -1.73, "Si": 3.08, "Sr": 2.43}}, "run_times": ["r²SCAN+rVV10 relaxation, perturbation theory with a field and Allen–Feldman sums in our DFT code (98 atoms): 429 s on 16 vCPUs (AMD EPYC)."]}